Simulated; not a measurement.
{"formula": "RbAgAuBr6", "space_group": "P1", "property": "magnetic ground state among collinear orders", "method": {"name": "r²SCAN+rVV10", "program": "dft", "known_error": "On insulators without a U in our tests, it told rightly whether a magnet has a net moment or is an antiferromagnet in 124 of 135, missed measured ordered moments by 0.4 μB on average, and gave an order to 9 of 22 that really have none. Its competing phases and elements may have used any of our builds. Put on one zero, their energies agreed within 0.13 meV per atom in nine of ten, but about one magnetic run in fifty ended in another state."}, "notes": ["The moments are spins alone, and a site's is that within a sphere whose radius is about 0.4 of its atom's shortest bond.", "A label such as Br1 counts that element's sites, in the structure's order.", "The values with spin–orbit coupling rest on a further run, with no atom moved and the spins started along c. All the others leave it out."], "caution": "Some of these results are doubtful; see the notes after them.", "structure": {"cell": {"a": 6.516, "b": 7.033, "c": 7.461, "alpha": 85.12, "beta": 102.17, "gamma": 116.44}, "sites": [["Rb", "1a", 0, 0, 0], ["Ag", "1a", 0.7783, 0.3787, 0.2506], ["Au", "1a", 0.4267, 0.4544, 0.5515], ["Br", "1a", 0.1573, 0.5938, 0.1414], ["Br", "1a", 0.408, 0.1488, 0.393], ["Br", "1a", 0.4561, 0.7416, 0.7303], ["Br", "1a", 0.5789, 0.1836, -0.058], ["Br", "1a", 0.821, 0.6751, 0.4878], ["Br", "1a", 1.0227, 0.2402, 0.5873]], "relaxed_in": "r²SCAN+rVV10", "starting_structure": "a calculated one from the Alexandria database"}, "values": {"magnetic_order": "ferromagnetic", "kind_of_order_is_decided_in_this_method": false, "net_moment_μB_per_formula_unit": 1.0, "magnetisation_T": 0.039, "site_moments_μB": {"Ag": 0.29, "Br1": 0.16, "Br2": 0.09, "Br4": 0.15, "Br5": 0.07}, "with_spin_orbit": {"sizes_of_spin_moments_μB": {"Ag": 0.28, "Br": {"from": 0.01, "to": 0.16}}, "net_spin_moment_μB_per_formula_unit": 0.99}, "without_it_on_the_same_k_points": {"sizes_of_spin_moments_μB": {"Ag": 0.29, "Br": {"from": 0.01, "to": 0.16}}, "net_spin_moment_μB_per_formula_unit": 1.0}, "list_of_orders": [{"order": "spins opposed in none of the Ag–Ag pairs at 6.52 Å, none at 7.03 Å and all at 7.46 Å", "energy_meV_per_magnetic_atom": 0.0}, {"order": "spins opposed in none of the Ag–Ag pairs at 6.52 Å, none at 7.03 Å and half at 7.46 Å", "energy_meV_per_magnetic_atom": 0.0}, {"order": "parallel spins", "energy_meV_per_magnetic_atom": 0}, {"order": "spins opposed in none of the Ag–Ag pairs at 6.52 Å, all at 7.03 Å and all at 7.46 Å", "energy_meV_per_magnetic_atom": 0.0}, {"order": "spins opposed in all of the Ag–Ag pairs at 6.52 Å, all at 7.03 Å and all at 7.46 Å", "energy_meV_per_magnetic_atom": 0.1}]}, "ground_state": {"method": "r²SCAN+rVV10", "program": "dft", "energy_above_hull_meV_per_atom": 82}, "notes_on_the_results": {"notes": ["By their coarse meshes of k-points, the list's energies can be several meV off.", "The crystal's relaxation moved far from the starting structure.", "The magnetic order is undecided, since the lowest states are too close to rank with confidence. One of them has opposed spins and no net moment, and the values are for another.", "This is the lowest state found from 14 collinear starts. The list's distances and energies, per Ag, are from rougher runs with fewer k-points, on the structure relaxed from parallel spins. With the full k-points, and relaxed only where that promised a gain, the best other state lies within 0.1 meV per Ag of it. The gap depends on the order: in r²SCAN+rVV10 and on the same k-points, another state, with opposed spins and no net moment, has a gap that is 0.09 eV wider. The list leaves out further states, from +0.2 up.", "In r²SCAN+rVV10, a gap as narrow as this crystal's is often half the real one, or less."]}}